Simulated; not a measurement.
{"formula": "YbMo6S8", "space_group": "R-3", "property": "electric field gradients and quadrupole couplings", "method": {"name": "r²SCAN", "program": "dft", "known_error": "In our tests on 74 crystals, none a known magnet or with a U, 83 quadrupole couplings lay typically 10% from the measured ones, but small ones can be far off, and in four salts with nearly degenerate d orbitals Fe's Mössbauer splittings were mostly 1.6 to 3 times too large."}, "notes": ["The gradients are for atoms at rest. Vzz is the tensor's principal value of largest size. A coupling is the size of eQVzz/h, for the isotope's tabulated quadrupole moment Q (Stone, IAEA, INDC(NDS)-0833, 2021). A site's number counts its element's sites in the structure's order.", "Spin–orbit coupling is left out, which can move the gradients at and beside Yb. In our tests it moved some heavy elements' by next to nothing, and Bi's in Bi₂Se₃ by over half.", "The gradients are those of the magnetic state, whose order, uneven filling of the orbitals or slight distortion can give a site a gradient or an asymmetry that the structure's symmetry forbids. Where it makes a site's atoms differ, the largest is given. An NQR line leaves out the hyperfine field of that order, which would split it.", "The remaining notes are on the crystal's structure and ground state.", "r²SCAN binds trivalent Yb too weakly, by about 0.6 eV for each Yb atom beyond its usual error, and divalent YbCl₂ by 0.4, in our tests against measurement. It also puts Yb's filled 4f levels too high, which narrows the gap of a compound of divalent Yb or closes it.", "r²SCAN can give a metal moments that are too large, or that the real one lacks, and can choose the wrong order."], "caution": "Some of these results are doubtful; see the notes after them.", "values": {"sites": {"Yb": {"Vzz_1e21_V_per_m2": null}, "Mo": {"Vzz_1e21_V_per_m2": 3.38, "asymmetry": 0.85, "isotope": "95Mo", "quadrupole_coupling_size_MHz": 1.8, "highest_NQR_line_MHz": 0.487}, "S1": {"Vzz_1e21_V_per_m2": 0.37, "asymmetry": 0.0, "Vzz_axis": "along c", "isotope": "33S", "quadrupole_coupling_size_MHz": 0.616, "highest_NQR_line_MHz": 0.308}, "S2": {"Vzz_1e21_V_per_m2": -3.61, "asymmetry": 0.49, "Vzz_axis": "at 60° to its shortest bond (to Mo)", "isotope": "33S", "quadrupole_coupling_size_MHz": 6.06, "highest_NQR_line_MHz": 3.15}}}, "structure": {"cell": {"a": 9.172, "c": 11.337}, "sites": [["Yb", "3a", 0, 0, 0], ["Mo", "18f", 0.0173, 0.1746, 0.4022], ["S", "6c", 0, 0, 0.2387], ["S", "18f", 0.0014, 0.378, 0.251]], "relaxed_in": "r²SCAN", "starting_structure": "a measured one from the Crystallography Open Database"}, "ground_state": {"method": "r²SCAN", "program": "dft", "energy_above_hull_meV_per_atom": 0, "magnetic_order": "ferromagnetic", "kind_of_order_is_decided_in_this_method": false}, "notes_on_the_results": {"notes": ["In 10²¹ V/m², Vzz comes out as −19.3 (asymmetry 0.00) at Yb. That isn't given as a value, since the f shell may be partly filled, and this calculation can't be relied on for which of its orbitals are filled.", "By Löwdin's projections, S1's p orbital along the axis of Vzz holds 1.50 electrons, and the two across it 1.51 each on average; S2's p orbital along the axis of Vzz holds 1.57 electrons, and the two across it 1.49 each on average. These counts move charge from anions to cations, so they compare only between sites with like neighbours, and to about 0.03 electron. In our tests an imbalance of under 0.2 electron followed the gradient poorly.", "At Mo, a coarser mesh of k-points may change the gradient by up to a quarter, or by 0.04 × 10²¹ V/m² where it is small.", "Where the asymmetry is near 1, Vzz's sign and axis say little.", "The remaining notes are on the crystal's structure and ground state.", "The magnetic order is undecided, since the lowest states are too close to rank with confidence.", "The ground state's Fermi level lies about 0.3 eV below a gap of about 1.2 eV, with 2 holes between them for every 15 atoms.", "With an open 4f shell on Yb, the crystal may really have a gap: in our tests r²SCAN left none in NaYbS₂, to which HSE06 gave 2.2 eV."]}, "run_times": {"this_property": ["r²SCAN single point with electric field gradients, 2 runs (15 atoms, spin-polarised): 45 s (432 k-points) and 1.7 min (686 k-points) on 16 vCPUs (AMD EPYC).", "r²SCAN single point (15 atoms, 432 k-points, spin-polarised): 61 s on 16 vCPUs (AMD EPYC).", "Together these used 55 vCPU-minutes."]}}